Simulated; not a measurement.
{"formula": "Sr2CeCrO6", "space_group": "P2_1/c", "property": "band gap", "method": {"name": "HSE06, without phonons or spin–orbit coupling", "program": "dft", "known_error": "In our tests on 44 magnetic insulators of 3d metals, HSE06 missed the measured gap, mostly an edge of absorption, by 0.7 eV on average, and was usually too wide."}, "notes": ["HSE06's band edges were sought on its k-mesh, at points where the ground state's bands lie at or near their edges, and where its own levels pointed to a narrower gap. So a place that symmetry doesn't fix is usually taken from those bands, and is only rough.", "Excitations within a partly filled d shell can absorb light far below this gap.", "Coordinates of k are in the reciprocal axes of the conventional cell.", "The remaining notes are on the crystal's structure and ground state.", "r²SCAN+U can choose the wrong magnetic order, or give one to a crystal that really has none."], "caution": "The crystal's structure or ground state is in some doubt; see the notes after the results.", "values": {"band_gap_eV": 2.53, "gap_type": "direct", "valence_top_at": "near k = (0.5, 0.44, 0)", "conduction_bottom_at": "near k = (0.5, 0.44, 0)", "least_direct_gap_eV": 2.53, "sizes_of_the_largest_moments_within_atomic_spheres_μB": {"Cr": 1.7}}, "structure": {"cell": {"a": 5.79, "b": 5.774, "c": 9.939, "beta": 125.34}, "sites": [["Sr", "4e", 0.2595, 0.0269, 0.7515], ["Ce", "2a", 0, 0, 0], ["Cr", "2d", 0.5, 0, 0.5], ["O", "4e", 0.2012, 0.0138, 0.2713], ["O", "4e", 0.2732, 0.7104, 0.0383], ["O", "4e", 0.3389, 0.2408, 0.0379]], "relaxed_in": "r²SCAN+U (U = 1 eV on Ce and 1 eV on Cr)", "starting_structure": "a calculated one from the Alexandria database"}, "ground_state": {"method": "r²SCAN+U", "program": "dft", "energy_above_hull_meV_per_atom": 71, "band_gap_eV": 0.85, "magnetic_order": "ferromagnetic"}, "notes_on_the_results": {"notes": ["Both edges belong to the majority spin.", "The valence bands are as high at the zone-boundary point k = (0.5, 0.5, −0.5), to within 0.01 eV.", "The remaining notes are on the crystal's structure and ground state.", "Learned potentials relaxed some other structures of this formula and put them higher, and DFT didn't calculate them, so one may still be lower."]}, "run_times": {"this_property": ["HSE06 single point with band energies (20 atoms, 36 k-points, bands at 8 k-points, spin-polarised): 7.6 min on 16 vCPUs (Intel Xeon)."]}}